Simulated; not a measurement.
{"material": "P-6m2 WN(0001) on I4/m Zr₅Te₄(110)", "family": "joints between two conductors", "design": {"substrate": "Zr5Te4", "film": "WN", "fit": 1}, "method": "One abrupt interface between two stoichiometric slabs in vacuum, at 0 K, with the film strained to the substrate. Indices are on the axes of each space group's standard setting. Each crystal was relaxed beforehand in r²SCAN+rVV10 in VASP. The learned potential PET-MAD ranked its faces and endings, and with D3 chose the arrangement, and but for magnetic metals and some other magnets set the film's thinning and inner displacements and each slab's far face, which DFT holds as they are. r²SCAN+rVV10 in our DFT code (PAW, 480 eV, dipole correction) relaxed up to 6 Å on each side of the interface, and the same atoms of each slab alone, for up to three pairs of endings. The values are those of the pair with the highest work of separation less the cost of its two cuts, which is the potential's less what the bare slabs gain in DFT.", "check_against_measurements": {"summary": "The works were compared with published values for 30 pairs. The 6 pairs of solid elements, whose values rest on estimated surface energies, were 0.27 J/m² off (root mean square), but the 24 of a metal on a carbide, nitride or boride, mostly measured as liquid drops and then raised by 28% (the median by which the solid metals' calculated surface energies exceed their liquids' measured surface tensions), were 1.3 J/m² too high on average, and their differences hardly beat predicting none (1.15 against 1.26 J/m²). The work functions of 41 faces, nearly all of elements, were 0.31 eV off, and 0.11 eV too low on average. Works between other compounds, and the distance, are unchecked. About a fifth of the library was added after this comparison: most of its magnets, ordered alloys and semimetals, every crystal of over 24 atoms, and those with Pr, Nd or a noble gas.", "properties": {"work of separation": {"bar": "missed, with an error in a change of 1.18 J/m², against a bar of 0.45 and 1.44 for predicting no change", "least_change_taken_as_resolved": "1.45 J/m²"}, "contact potential": {"bar": "missed, with an error in a change of 0.41 eV, against a bar of 0.30 and 0.82 for predicting no change", "least_change_taken_as_resolved": "0.45 eV"}}}, "warnings": ["Nothing tests how far the two crystals would react in time, or whether this interface could be grown. Other faces, endings or oxygen contents can give very different values."], "substrate": {"formula": "Zr5Te4", "space_group": "I4/m", "lattice_lengths_A": [10.804, 10.804, 3.87], "face": "(110)", "cells_in_the_ending": 1, "outer_planes_before_relaxing": "ZrTe, Te at 0.8 Å, Zr at 2.1 Å, Zr at 2.5 Å", "on_the_relaxed_bare_face": "each element's outermost atom lies at a depth of 0.0 Å for Te and 0.4 Å for Zr", "bare_work_function_eV": 3.61}, "film": {"formula": "WN", "space_group": "P-6m2", "lattice_lengths_A": [2.845, 2.845, 2.888], "face": "(0001)", "cells_in_the_ending": 1, "outer_planes_before_relaxing": "N, W at 1.4 Å, N at 2.9 Å", "on_the_relaxed_bare_face": "each element's outermost atom lies at a depth of 0.0 Å for N and 1.1 Å for W", "note": "The lattice lengths are the unstrained crystal's, and the bare levels the strained film's.", "bare_work_function_eV": 7.09}, "fit": "17 cells of WN(0001) on 4 of Zr₅Te₄(110), with [41-50] along [001], in 118.3 Å² and 208 atoms; the film is strained by +3.3% and −3.9% in the plane and +0.3% along its normal", "values": {"work_of_separation_J_per_m2": 2.61, "shortest_distance_across_A": 2.08, "contact_potential_eV": 3.47}, "standard_errors": {}, "definitions": {"work_of_separation_J_per_m2": "The energy to part the interface into two relaxed slabs, with the film still strained.", "shortest_distance_across_A": "The shortest distance between an atom of the substrate and one of the film.", "contact_potential_eV": "The film's work function less the substrate's, on the bare faces that join."}, "search": ["the learned potential PET-MAD, with D3's dispersion, relaxed 32 placings of 2 pairs of endings, and has a work of separation of 2.62 J/m² for this one", "Zr₅Te₄ ends, before relaxing and in one cell of its face, in ZrTe, Te at 0.8 Å, Zr at 2.1 Å, Zr at 2.5 Å", "WN ends, before relaxing and in one cell of its face, in N, W at 1.4 Å, N at 2.9 Å"], "other_endings": ["in the same DFT with WN ending in W, N at 1.4 Å, W at 2.9 Å, which ranks 0.16 J/m² behind: contact potential +1.74 eV and work of separation 2.46 J/m², with a bare work function of 5.35 eV for WN and W–Zr nearest across (its joined cell's furthest atom, of Te, moved 0.24 Å)"], "bonding": "shortest distance across 2.08 Å (N–Zr, the film's atom first); contacts within 1.17 times their covalent radii and 0.7 Å of both atoms' shortest: N–Zr 9.3 per nm² at 2.08–2.39 Å", "structure": {"cell_A": [[-7.739, 0.0, 0.0], [0.0, -15.279, 0.0], [0.0, 0.0, 38.4]], "symbols": "Te Zr Te Zr Zr Zr Te Zr Te Te Zr Te Zr Zr Zr Te Zr Te Te Zr Te Zr Zr Zr Te Zr Te Te Zr Te Zr Zr Zr Te Zr Te Te Zr Te Zr Zr Zr Te Zr Te Te Zr Te Zr Zr Zr Te Zr Te Te Zr Te Zr Zr Zr Te Zr Te Te Zr Te Zr Zr Zr Te Zr Te W N W N W N W N W N W N W N W N W N W N W N W N W N W N W N W N W N W N W N W N W N W N W N W N W N W N W N W N W N W N W N W N W N W N W N W N W N W N W N W N W N W N W N W N W N W N W N W N W N W N W N W N W N W N W N W N W N W N W N W N W N W N W N W N W N W N W N W N", "substrate_atoms": 72, "positions_from_the_learned_potential_A": [[-1.94, -5.96, 6.78], [-1.94, -0.45, 7.14], [-3.87, -2.58, 7.57], [-3.87, -5.2, 8.87], [-5.8, -7.65, 9.39], [-1.93, -2.46, 9.79], [-1.93, -5.1, 11.1], [-3.87, -7.19, 11.81], [-3.87, -1.76, 11.88], [-3.87, -5.88, 14.44], [-3.87, -0.45, 14.51], [-1.94, -2.54, 15.21], [-1.9, -5.2, 16.57], [-3.85, -7.6, 16.95], [-3.88, -2.5, 17.38], [-3.78, -5.12, 18.76], [-1.91, -7.4, 20.16], [-1.99, -1.67, 19.32], [-0.0, -13.6, 6.78], [-0.0, -8.09, 7.14], [-1.94, -10.21, 7.57], [-1.93, -12.84, 8.87], [-3.87, -0.01, 9.39], [-7.74, -10.1, 9.79], [-0.0, -12.74, 11.1], [-1.93, -14.83, 11.81], [-1.93, -9.4, 11.88], [-1.93, -13.52, 14.44], [-1.93, -8.09, 14.51], [-0.01, -10.18, 15.15], [-0.02, -12.82, 16.5], [-1.95, -15.24, 16.96], [-1.91, -10.13, 17.34], [-1.9, -12.75, 18.74], [-0.09, -14.86, 20.11], [-7.68, -9.37, 19.3], [-5.81, -5.96, 6.78], [-5.81, -0.45, 7.14], [-0.0, -2.58, 7.57], [-7.74, -5.2, 8.87], [-1.94, -7.65, 9.39], [-5.8, -2.46, 9.79], [-5.8, -5.1, 11.1], [-0.0, -7.19, 11.81], [-7.74, -1.76, 11.88], [-0.0, -5.88, 14.44], [-0.0, -0.45, 14.51], [-5.82, -2.54, 15.21], [-5.79, -5.19, 16.59], [-7.71, -7.63, 16.95], [-0.02, -2.56, 17.39], [-7.71, -5.22, 18.81], [-5.52, -6.96, 20.35], [-5.83, -1.65, 19.3], [-3.87, -13.6, 6.78], [-3.87, -8.09, 7.14], [-5.81, -10.21, 7.57], [-5.8, -12.84, 8.87], [-0.0, -0.01, 9.39], [-3.87, -10.1, 9.79], [-3.87, -12.74, 11.1], [-5.8, -14.83, 11.81], [-5.8, -9.4, 11.88], [-5.8, -13.52, 14.44], [-5.8, -8.09, 14.51], [-3.86, -10.18, 15.17], [-3.87, -12.82, 16.56], [-5.83, -15.23, 16.94], [-5.81, -10.15, 17.31], [-5.9, -12.77, 18.7], [-3.97, -14.21, 20.44], [-3.9, -9.41, 19.29], [-5.77, -13.82, 31.62], [-7.39, -13.52, 30.19], [-5.74, -13.82, 28.81], [-7.41, -13.51, 27.36], [-5.77, -13.8, 25.92], [-7.39, -13.51, 24.49], [-5.72, -13.81, 23.05], [-7.36, -13.55, 21.77], [-0.31, -12.02, 31.62], [-1.93, -11.72, 30.19], [-0.28, -12.02, 28.81], [-1.94, -11.72, 27.36], [-0.3, -12.01, 25.92], [-1.93, -11.71, 24.53], [-0.27, -12.01, 23.0], [-1.9, -11.71, 21.86], [-3.04, -12.92, 31.62], [-4.66, -12.62, 30.19], [-3.01, -12.92, 28.81], [-4.67, -12.61, 27.36], [-3.04, -12.91, 25.93], [-4.66, -12.61, 24.49], [-2.96, -12.91, 23.06], [-4.59, -12.65, 21.76], [-7.59, -9.33, 31.62], [-1.47, -9.02, 30.19], [-7.56, -9.32, 28.81], [-1.49, -9.02, 27.36], [-7.59, -9.31, 25.92], [-1.48, -9.01, 24.51], [-7.55, -9.32, 23.03], [-1.49, -8.94, 21.8], [-2.59, -10.22, 31.62], [-4.2, -9.92, 30.19], [-2.56, -10.22, 28.81], [-4.22, -9.92, 27.36], [-2.58, -10.21, 25.92], [-4.22, -9.92, 24.54], [-2.53, -10.22, 23.03], [-4.17, -9.92, 21.91], [-5.32, -11.12, 31.62], [-6.93, -10.82, 30.19], [-5.29, -11.12, 28.81], [-6.95, -10.82, 27.36], [-5.32, -11.12, 25.92], [-6.95, -10.82, 24.51], [-5.27, -11.12, 23.0], [-6.91, -10.81, 21.85], [-7.14, -6.63, 31.62], [-1.02, -6.33, 30.19], [-7.11, -6.63, 28.81], [-1.03, -6.32, 27.36], [-7.13, -6.62, 25.92], [-1.02, -6.32, 24.51], [-7.1, -6.62, 23.05], [-1.01, -6.35, 21.8], [-2.13, -7.53, 31.62], [-3.75, -7.23, 30.19], [-2.1, -7.53, 28.81], [-3.76, -7.22, 27.36], [-2.12, -7.52, 25.94], [-3.76, -7.22, 24.51], [-2.11, -7.51, 23.11], [-3.71, -7.21, 21.74], [-4.86, -8.43, 31.62], [-6.48, -8.12, 30.19], [-4.83, -8.42, 28.81], [-6.5, -8.12, 27.36], [-4.86, -8.41, 25.93], [-6.5, -8.11, 24.5], [-4.8, -8.43, 23.07], [-6.44, -8.14, 21.81], [-6.68, -3.93, 31.62], [-0.56, -3.63, 30.19], [-6.65, -3.93, 28.81], [-0.58, -3.63, 27.36], [-6.68, -3.93, 25.92], [-0.57, -3.63, 24.53], [-6.64, -3.92, 23.01], [-0.53, -3.62, 21.86], [-1.68, -4.83, 31.62], [-3.29, -4.53, 30.19], [-1.65, -4.83, 28.81], [-3.31, -4.53, 27.36], [-1.67, -4.82, 25.93], [-3.3, -4.53, 24.54], [-1.63, -4.81, 23.03], [-3.26, -4.52, 21.88], [-4.41, -5.73, 31.62], [-6.02, -5.43, 30.19], [-4.38, -5.73, 28.81], [-6.04, -5.42, 27.36], [-4.41, -5.72, 25.93], [-6.04, -5.42, 24.49], [-4.35, -5.72, 23.06], [-5.98, -5.44, 21.77], [-6.23, -1.24, 31.62], [-0.1, -0.93, 30.19], [-6.2, -1.23, 28.81], [-0.12, -0.93, 27.36], [-6.23, -1.22, 25.93], [-0.11, -0.92, 24.51], [-6.15, -1.24, 23.05], [-0.06, -0.91, 21.81], [-1.22, -2.14, 31.62], [-2.84, -1.83, 30.19], [-1.19, -2.13, 28.81], [-2.85, -1.83, 27.36], [-1.21, -2.12, 25.93], [-2.84, -1.83, 24.57], [-1.15, -2.14, 23.05], [-2.8, -1.83, 21.93], [-3.95, -3.03, 31.62], [-5.57, -2.73, 30.19], [-3.92, -3.03, 28.81], [-5.59, -2.73, 27.36], [-3.96, -3.02, 25.94], [-5.59, -2.73, 24.54], [-3.89, -3.04, 23.06], [-5.52, -2.73, 21.9], [-0.76, -14.72, 31.62], [-2.38, -14.42, 30.19], [-0.74, -14.72, 28.81], [-2.4, -14.41, 27.36], [-0.75, -14.7, 25.93], [-2.38, -14.4, 24.52], [-0.71, -14.71, 23.08], [-2.31, -14.44, 21.78], [-3.5, -0.34, 31.62], [-5.11, -0.04, 30.19], [-3.47, -0.34, 28.81], [-5.13, -0.03, 27.36], [-3.49, -0.32, 25.94], [-5.12, -0.02, 24.52], [-3.42, -0.34, 23.1], [-5.06, -0.06, 21.82]], "relaxed_positions_A": [[-1.94, -5.96, 6.78], [-1.94, -0.45, 7.14], [-3.87, -2.58, 7.57], [-3.87, -5.2, 8.87], [-5.8, -7.65, 9.39], [-1.93, -2.46, 9.79], [-1.93, -5.1, 11.1], [-3.87, -7.19, 11.81], [-3.87, -1.76, 11.88], [-3.87, -5.88, 14.44], [-3.87, -0.45, 14.51], [-1.94, -2.54, 15.22], [-1.9, -5.2, 16.6], [-3.87, -7.6, 16.98], [-3.88, -2.51, 17.39], [-3.76, -5.15, 18.8], [-1.94, -7.42, 20.19], [-2.0, -1.67, 19.36], [-0.0, -13.6, 6.78], [-0.0, -8.09, 7.14], [-1.94, -10.21, 7.57], [-1.93, -12.84, 8.87], [-3.87, -0.01, 9.39], [-7.74, -10.1, 9.79], [0.0, -12.74, 11.1], [-1.93, -14.83, 11.81], [-1.93, -9.4, 11.88], [-1.93, -13.52, 14.44], [-1.93, -8.09, 14.51], [-0.01, -10.18, 15.17], [-0.02, -12.82, 16.54], [-1.96, -15.23, 16.98], [-1.93, -10.12, 17.36], [-1.89, -12.76, 18.78], [-0.1, -14.88, 20.12], [-7.68, -9.32, 19.3], [-5.81, -5.96, 6.78], [-5.81, -0.45, 7.14], [-0.0, -2.58, 7.57], [-7.74, -5.2, 8.87], [-1.94, -7.65, 9.39], [-5.8, -2.46, 9.79], [-5.8, -5.1, 11.1], [0.0, -7.19, 11.81], [-7.74, -1.76, 11.88], [0.0, -5.88, 14.44], [0.0, -0.45, 14.51], [-5.82, -2.55, 15.23], [-5.79, -5.2, 16.63], [-7.71, -7.61, 16.96], [-0.03, -2.53, 17.41], [-7.72, -5.21, 18.85], [-5.59, -6.97, 20.32], [-5.82, -1.62, 19.33], [-3.87, -13.6, 6.78], [-3.87, -8.09, 7.14], [-5.81, -10.21, 7.57], [-5.8, -12.84, 8.87], [-0.0, -0.01, 9.39], [-3.87, -10.1, 9.79], [-3.87, -12.74, 11.1], [-5.8, -14.83, 11.81], [-5.8, -9.4, 11.88], [-5.8, -13.52, 14.44], [-5.8, -8.09, 14.51], [-3.86, -10.19, 15.18], [-3.88, -12.82, 16.61], [-5.82, -15.23, 16.95], [-5.8, -10.17, 17.33], [-5.91, -12.78, 18.75], [-4.0, -14.24, 20.45], [-3.92, -9.42, 19.33], [-5.72, -13.84, 31.65], [-7.33, -13.53, 30.23], [-5.69, -13.83, 28.85], [-7.35, -13.53, 27.39], [-5.7, -13.82, 25.96], [-7.4, -13.52, 24.49], [-5.73, -13.83, 23.08], [-7.38, -13.57, 21.8], [-0.25, -12.04, 31.65], [-1.87, -11.74, 30.23], [-0.22, -12.04, 28.85], [-1.89, -11.73, 27.39], [-0.22, -12.03, 25.94], [-1.91, -11.73, 24.54], [-0.26, -12.02, 23.02], [-1.9, -11.73, 21.89], [-2.99, -12.94, 31.65], [-4.6, -12.64, 30.23], [-2.96, -12.94, 28.85], [-4.62, -12.63, 27.39], [-3.03, -12.92, 25.97], [-4.66, -12.63, 24.48], [-2.97, -12.92, 23.09], [-4.59, -12.68, 21.78], [-7.54, -9.34, 31.65], [-1.41, -9.04, 30.23], [-7.51, -9.34, 28.85], [-1.43, -9.04, 27.39], [-7.57, -9.34, 25.94], [-1.48, -9.04, 24.5], [-7.55, -9.34, 23.03], [-1.5, -8.96, 21.83], [-2.53, -10.24, 31.65], [-4.15, -9.94, 30.23], [-2.5, -10.24, 28.85], [-4.16, -9.94, 27.39], [-2.52, -10.23, 25.95], [-4.2, -9.96, 24.52], [-2.54, -10.23, 23.05], [-4.16, -9.93, 21.9], [-5.26, -11.14, 31.65], [-6.88, -10.84, 30.23], [-5.23, -11.14, 28.85], [-6.9, -10.84, 27.39], [-5.29, -11.14, 25.94], [-6.93, -10.83, 24.49], [-5.27, -11.14, 23.01], [-6.9, -10.84, 21.86], [-7.08, -6.65, 31.65], [-0.96, -6.34, 30.23], [-7.05, -6.64, 28.85], [-0.98, -6.34, 27.39], [-7.08, -6.63, 25.95], [-1.03, -6.33, 24.52], [-7.11, -6.64, 23.07], [-1.04, -6.36, 21.83], [-2.07, -7.55, 31.65], [-3.69, -7.24, 30.23], [-2.05, -7.54, 28.85], [-3.71, -7.24, 27.39], [-2.09, -7.55, 25.97], [-3.78, -7.23, 24.51], [-2.12, -7.52, 23.13], [-3.75, -7.23, 21.75], [-4.81, -8.44, 31.65], [-6.42, -8.14, 30.23], [-4.78, -8.44, 28.85], [-6.44, -8.14, 27.39], [-4.79, -8.44, 25.96], [-6.5, -8.15, 24.5], [-4.81, -8.46, 23.08], [-6.45, -8.15, 21.82], [-6.63, -3.95, 31.65], [-0.5, -3.65, 30.23], [-6.6, -3.95, 28.85], [-0.52, -3.64, 27.39], [-6.63, -3.96, 25.95], [-0.55, -3.65, 24.53], [-6.64, -3.94, 23.02], [-0.53, -3.64, 21.88], [-1.62, -4.85, 31.65], [-3.24, -4.55, 30.23], [-1.59, -4.85, 28.85], [-3.25, -4.54, 27.39], [-1.62, -4.84, 25.96], [-3.29, -4.54, 24.55], [-1.63, -4.83, 23.06], [-3.26, -4.54, 21.9], [-4.35, -5.75, 31.65], [-5.97, -5.45, 30.23], [-4.32, -5.75, 28.85], [-5.98, -5.44, 27.39], [-4.38, -5.75, 25.96], [-6.03, -5.44, 24.48], [-4.35, -5.73, 23.07], [-5.99, -5.47, 21.79], [-6.17, -1.25, 31.65], [-0.05, -0.95, 30.23], [-6.14, -1.25, 28.85], [-0.07, -0.95, 27.39], [-6.2, -1.24, 25.96], [-0.11, -0.95, 24.52], [-6.16, -1.26, 23.08], [-0.07, -0.92, 21.83], [-1.16, -2.15, 31.65], [-2.78, -1.85, 30.23], [-1.13, -2.15, 28.85], [-2.8, -1.85, 27.39], [-1.16, -2.15, 25.96], [-2.83, -1.86, 24.56], [-1.16, -2.15, 23.06], [-2.8, -1.84, 21.93], [-3.9, -3.05, 31.65], [-5.51, -2.75, 30.23], [-3.87, -3.05, 28.85], [-5.53, -2.75, 27.39], [-3.91, -3.04, 25.97], [-5.58, -2.75, 24.54], [-3.89, -3.05, 23.08], [-5.53, -2.74, 21.9], [-0.71, -14.74, 31.65], [-2.33, -14.43, 30.23], [-0.68, -14.73, 28.85], [-2.34, -14.43, 27.39], [-0.73, -14.72, 25.96], [-2.39, -14.42, 24.53], [-0.73, -14.72, 23.1], [-2.35, -14.45, 21.8], [-3.44, -0.36, 31.65], [-5.06, -0.05, 30.23], [-3.41, -0.35, 28.85], [-5.07, -0.05, 27.39], [-3.43, -0.35, 25.98], [-5.12, -0.05, 24.53], [-3.43, -0.37, 23.12], [-5.07, -0.07, 21.85]], "largest_force_eV_per_A": 0.076}, "run_times": ["structure search with the learned potential PET-MAD and D3 (208 atoms): 318 s on 16 vCPUs (AMD EPYC).", "r²SCAN+rVV10 relaxation of a slab in our DFT code, 5 runs (72 to 208 atoms): 181 to 1,162 s each on 16 vCPUs (Intel Xeon).", "r²SCAN+rVV10 single point of a slab in our DFT code, 5 runs (72 to 208 atoms): 107 to 417 s each on 16 vCPUs (Intel Xeon)."]}